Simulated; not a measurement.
{"formula": "C6H4N2O5", "space_group": "P2_12_12_1", "property": "electric field gradients and quadrupole couplings", "method": {"name": "r²SCAN+rVV10", "program": "dft", "known_error": "In our tests on 74 crystals, 83 quadrupole couplings of various elements lay typically 10% from the measured ones, and within 25% four times in five, though small ones can be far off."}, "notes": ["The gradients are for atoms at rest. Vzz is the tensor's principal value of largest size. A coupling is the size of eQVzz/h, for the isotope's tabulated quadrupole moment Q (Stone, IAEA, INDC(NDS)-0833, 2021). A site's number counts its element's sites in the structure's order.", "Our tests had no ²H, and no ¹⁴N in a molecule. Where water or a CH₃, NH₃ or NH₄ group turns, a measured coupling is an average, and can be far smaller.", "The remaining notes are on the crystal's structure and ground state.", "In a crystal of molecules, the gap in r²SCAN+rVV10 was typically 35 to 45% narrower than by G₀W₀ in our tests."], "values": {"sites": {"C1": {"Vzz_1e21_V_per_m2": -3.32, "asymmetry": 0.18}, "C2": {"Vzz_1e21_V_per_m2": -2.2, "asymmetry": 0.42}, "C3": {"Vzz_1e21_V_per_m2": 3.55, "asymmetry": 0.29}, "C4": {"Vzz_1e21_V_per_m2": 3.59, "asymmetry": 0.28}, "C5": {"Vzz_1e21_V_per_m2": 3.04, "asymmetry": 0.72}, "C6": {"Vzz_1e21_V_per_m2": -2.98, "asymmetry": 0.54}, "H1": {"Vzz_1e21_V_per_m2": 2.09, "asymmetry": 0.23, "isotope": "2H", "quadrupole_coupling_size_MHz": 0.145, "highest_NQR_line_MHz": 0.117}, "H2": {"Vzz_1e21_V_per_m2": 2.73, "asymmetry": 0.09, "isotope": "2H", "quadrupole_coupling_size_MHz": 0.188, "highest_NQR_line_MHz": 0.146}, "H3": {"Vzz_1e21_V_per_m2": 2.82, "asymmetry": 0.02, "isotope": "2H", "quadrupole_coupling_size_MHz": 0.195, "highest_NQR_line_MHz": 0.147}, "H4": {"Vzz_1e21_V_per_m2": 2.84, "asymmetry": 0.03, "isotope": "2H", "quadrupole_coupling_size_MHz": 0.196, "highest_NQR_line_MHz": 0.149}, "O1": {"Vzz_1e21_V_per_m2": -22.4, "asymmetry": 0.63, "isotope": "17O", "quadrupole_coupling_size_MHz": 13.9, "highest_NQR_line_MHz": 3.9}, "O2": {"Vzz_1e21_V_per_m2": -22.3, "asymmetry": 0.66, "isotope": "17O", "quadrupole_coupling_size_MHz": 13.8, "highest_NQR_line_MHz": 3.87}, "O3": {"Vzz_1e21_V_per_m2": 11.8, "asymmetry": 0.17, "isotope": "17O", "quadrupole_coupling_size_MHz": 7.33, "highest_NQR_line_MHz": 2.19}, "O4": {"Vzz_1e21_V_per_m2": -14.3, "asymmetry": 0.1, "isotope": "17O", "quadrupole_coupling_size_MHz": 8.83, "highest_NQR_line_MHz": 2.64}, "O5": {"Vzz_1e21_V_per_m2": 24.7, "asymmetry": 0.41, "isotope": "17O", "quadrupole_coupling_size_MHz": 15.3, "highest_NQR_line_MHz": 4.44}, "N1": {"Vzz_1e21_V_per_m2": -2.1, "asymmetry": 0.22, "Vzz_axis": "at 62° to its shortest bond (to O)", "isotope": "14N", "quadrupole_coupling_size_MHz": 1.04, "highest_NQR_line_MHz": 0.834}, "N2": {"Vzz_1e21_V_per_m2": 3.64, "asymmetry": 0.06, "Vzz_axis": "towards a neighbouring O", "isotope": "14N", "quadrupole_coupling_size_MHz": 1.8, "highest_NQR_line_MHz": 1.38}}}, "structure": {"cell": {"a": 5.878, "b": 8.685, "c": 13.116}, "sites": [["C", "4a", 0.0596, 0.1015, 0.0199], ["C", "4a", 0.0681, 0.9677, 0.178], ["C", "4a", 0.1396, 0.4019, 0.3438], ["C", "4a", 0.1458, 0.5362, 0.5044], ["C", "4a", 0.1954, 0.919, 0.2716], ["C", "4a", 0.2456, 0.4375, 0.4347], ["H", "4a", 0.0884, 0.9332, 0.7326], ["H", "4a", 0.1525, 0.1779, 0.97], ["H", "4a", 0.2124, 0.3216, 0.2898], ["H", "4a", 0.2246, 0.5624, 0.5768], ["O", "4a", 0.0459, 0.1076, 0.4569], ["O", "4a", 0.0502, 0.2178, 0.6051], ["O", "4a", 0.1124, 0.0092, 0.7908], ["O", "4a", 0.1211, 0.8162, 0.3247], ["O", "4a", 0.1451, 0.8627, 0.6297], ["N", "4a", 0.0381, 0.6344, 0.9594], ["N", "4a", 0.1624, 0.0699, 0.11]], "relaxed_in": "r²SCAN+rVV10", "starting_structure": "a measured one from the Crystallography Open Database"}, "ground_state": {"method": "r²SCAN+rVV10", "program": "dft", "energy_above_hull_meV_per_atom": 480, "magnetic_order": "none"}, "notes_on_the_results": {"notes": ["By Löwdin's projections, N1's p orbital along the axis of Vzz holds 1.13 electrons, and the two across it 1.06 each on average; N2's p orbital along the axis of Vzz holds 1.03 electrons, and the two across it 1.25 each on average. These counts move charge from anions to cations, so they compare only between sites with like neighbours, and to about 0.03 electron. In our tests such counts followed large changes of a gradient, but not always those of about 10%.", "The remaining notes are on the crystal's structure and ground state.", "Its volume ends 7% smaller than in the measured structure from which it began. The calculation leaves out thermal and zero-point expansion."]}, "run_times": {"this_property": ["r²SCAN+rVV10 single point with electric field gradients (68 atoms, 60 k-points): 70 s on 16 vCPUs (Intel Xeon).", "r²SCAN+rVV10 single point (68 atoms, 60 k-points): 37 s on 16 vCPUs (AMD EPYC).", "Together these used 29 vCPU-minutes."]}}